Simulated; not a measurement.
{"formula": "Ag2HgSnSe4", "space_group": "Pmn2_1", "property": "point defect", "of": {"defect": "Al on Sn's site"}, "method": {"name": "HSE06 supercell at one k-point, with the atoms relaxed from where r²SCAN+rVV10 left them after a search in PBEsol, and corrected for its size, with r²SCAN+rVV10's changes of energy in a larger supercell of 96 atoms", "program": "VASP 6.6.1, with our DFT code for the band gap and the permittivities, and pydefect 0.10.1 for the correction", "known_error": "Only two deep acceptors' levels were checked, which were 0.06 and 0.13 eV deeper than measured; those tests had no larger supercell, no relaxation in the hybrid and no host whose gap r²SCAN closes."}, "notes": ["Charges from +1 to −1 were calculated, in a supercell of 48 atoms whose images lie 10.3 Å apart. There, at one mean-value k-point, away from Γ, VASP relaxed 16 defect structures with PBEsol, and then, with r²SCAN+rVV10, the best at each charge that the defect held. A relaxation stops, often at its first step in the second functional, once it is predicted to gain under 4 meV more in the first or 8 meV in the second, and that gain is counted. One that runs out of steps may have up to 50 meV left. The size correction (after Kumagai and Oba) uses a static permittivity taken as 12.4 to 16.6 by axis. In our DFT code's perturbation theory with r²SCAN a polar vibration is too near zero in frequency to fix the permittivity, and that vibration is taken as real and very soft. That functional gives this crystal next to no gap, so the permittivity is a rough one, from a coarse k-mesh that avoids the points of high symmetry.", "The remaining notes are on the crystal's structure and ground state.", "r²SCAN+rVV10 puts Cu's and Ag's filled d levels too high, so such a compound's gap is typically 0.6 to 1.1 eV too narrow, and can close."], "caution": "Some of these results are doubtful; see the notes after them.", "structure": {"cell": {"a": 8.386, "b": 7.45, "c": 7.073}, "sites": [["Ag", "4b", 0.2438, 0.1794, 0], ["Hg", "2a", 0, 0.3518, 0.4695], ["Sn", "2a", 0, 0.6678, 0.9791], ["Se", "2a", 0, 0.3489, 0.8529], ["Se", "2a", 0, 0.6828, 0.3408], ["Se", "4b", 0.2554, 0.1562, 0.3665]], "relaxed_in": "r²SCAN+rVV10", "starting_structure": "a measured one from the Crystallography Open Database"}, "values": {"host_band_gap_eV": 0.47, "stable_charges": [0, -1], "further_charges_may_be_stable": true, "transition_levels": [{"charges": "0/-1", "above_valence_band_eV": null, "below_conduction_band_eV": null}]}, "ground_state": {"method": "r²SCAN+rVV10", "program": "our DFT code", "energy_above_hull_meV_per_atom": 14, "magnetic_order": "none"}, "notes_on_the_results": {"notes": ["VASP then relaxed the perfect cell and three of the defect's structures in HSE06, on the same lattice but without dispersion forces. The perfect cell's atoms moved by up to 0.05 Å, which gained 0.08 eV, and the defect's structures were given the same moves beforehand. The valence-band top is the perfect cell's highest level, moved by r²SCAN's step from its k-point to the true top. The gap of 0.47 eV is HSE06's by our DFT code on r²SCAN's structure, plus the 0.04 eV by which relaxing widened it at the cell's k-point. Spin–orbit coupling is left out, and may narrow that gap by up to a few tenths of an eV.", "With r²SCAN+rVV10, VASP also relaxed the states that are stable or nearly so in a larger supercell, of 96 atoms whose images lie 13.3 Å apart, and corrected them likewise. That changed their energies by −0.01 eV at −1. HSE06 wasn't run in that cell, and its energies at those charges are given the same changes.", "As the Fermi level rises through the gap, the defect's charge goes from 0 to −1. (0/−1) isn't settled: at a charge of 0, no state was found that holds its hole, but with a calculated band mass of 5.7 free-electron masses that would be bound too tightly for a hydrogen-like model. It isn't known whether the defect can turn positive.", "Counting from the valence-band top, the study from r²SCAN+rVV10's energies, in HSE06's gap of 0.43 eV on r²SCAN's structure, has (0/−1) not settled.", "At a charge of −1, it has 4 Se at 2.37 to 2.40 Å, where Sn had 4 Se at 2.54 Å.", "At a charge of +1 it can rearrange, but the best such structure that was found misses being stable by 0.36 eV where it comes nearest: it has 4 Se at 2.33 to 2.42 Å, where Sn had 4 Se at 2.54 Å, and lies 0.3 Å off the site, and 2 Se atoms have moved 0.8 to 1.0 Å off their sites, and two Se have formed a bond of 2.43 Å.", "In HSE06 some of the charge is in a band at a charge of 0, so that state is left out.", "The defect's own relaxation in HSE06 gained 0.06 eV at +1 and 0.01 eV at −1.", "These further numbers aren't settled. A state at a charge of 0 isn't counted, since some of the charge is in a band. If it is counted, then by HSE06's own states, at +1, 0 and −1, (0/−1) lies 0.05 eV inside the valence band. The energy of so spread a hole depends on the cell. At its one k-point, the perfect crystal's highest filled level lies 0.27 eV below the valence-band top, and the hole gains up to 0.10 eV by exchange with itself.", "With so narrow a gap in r²SCAN the bands are far from parabolic, so the band mass is rough, and so is a shallow level's depth. Only the nearest neighbours are listed, so longer bonds may be left out.", "In r²SCAN+rVV10 the crystal's bands meet or nearly do, so its step to the valence-band top is rough."]}, "run_times": {"this_property": ["Our DFT code, r²SCAN single point, 2 runs (16 atoms): 23 s (24 k-points) and 72 s (200 k-points) on 4 vCPUs (Intel Xeon).", "Our DFT code, r²SCAN single point with band energies (16 atoms, 120 k-points, bands at 127 k-points): 4 s on one H100 GPU.", "Our DFT code, r²SCAN single point with band energies, 2 runs (16 atoms, 120 k-points): 14 s (bands at 20 k-points) and 31 s (bands at 18 k-points) on 16 vCPUs.", "Our DFT code, r²SCAN single point with band energies (16 atoms, 54 k-points, bands at 4 k-points): 40 s on 4 vCPUs (Intel Xeon).", "Our DFT code, HSE06 single point with band energies, 2 runs (16 atoms, 36 k-points): 3.4 min (bands at 4 k-points) and 12 min (bands at 3 k-points) on 16 vCPUs (AMD EPYC).", "Our DFT code, HSE06 single point (16 atoms, 36 k-points): 9.7 min on 16 vCPUs (Intel Xeon).", "Our DFT code, r²SCAN DFPT permittivity and Born charges with their ground state (16 atoms, 3×3×3 k-mesh): 6.3 min on 16 vCPUs (AMD EPYC).", "Our DFT code, r²SCAN DFPT Γ-point phonons with their ground state (16 atoms, 3×3×3 k-mesh): 76 min on 16 vCPUs (AMD EPYC).", "pydefect, finite-size charge corrections, 17 runs: 2 to 3 s each on 4 vCPUs (AMD EPYC), summing to 36 s.", "Its runs, timed or not, include those on the perfect crystal, and the semilocal search for the defect's structures."]}}